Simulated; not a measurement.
{"formula": "CdI2", "space_group": "P3m1", "property": "electronic permittivity and Born charges", "method": {"name": "HSE06 perturbation theory, with the ions held, on the structure from r²SCAN+rVV10", "program": "dft", "known_error": "In our tests of HSE06 on 19 crystals without moments, the electronic permittivity was typically 2% from the measured one, and at worst 35% too low."}, "notes": ["The indices and the reflectance, at normal incidence, hold well below the gap and above the vibrations, and the polarisability is by Clausius and Mossotti's relation. A single permittivity is a mean over directions, and the single index and the reflectance follow from the mean electronic permittivity. The principal indices are listed lowest first, and the birefringence is their spread.", "Tensors have x along a and y in the plane of a and b, and a Born tensor is that of the atom at its site's listed position, with a row for each direction of the field. An element's sites are numbered in the structure's order.", "The structure's stability wasn't tested in HSE06.", "The values leave out spin–orbit coupling.", "The remaining notes are on the crystal's structure and ground state.", "The gap of a halide in r²SCAN+rVV10 is typically 25 to 35% too narrow, by our tests.", "With spin–orbit coupling a gap in r²SCAN+rVV10 is usually too narrow, so it needn't be nearer the real one than the gap without."], "caution": "Some of these results are doubtful; see the notes after them.", "values": {"electronic_permittivity": 4.71, "refractive_index": 2.17, "principal_refractive_indices": [2.053, 2.228, 2.228], "birefringence": 0.175, "reflectance_below_the_gap": 0.136, "electronic_polarisability_Å3_per_formula_unit": 14.2, "electronic_permittivity_tensor": [[4.96, 0, 0], [0, 4.96, 0], [0, 0, 4.21]], "born_charges_e": [{"site": "Cd1", "mean": 2.56, "tensor": [[2.97, 0, 0], [0, 2.97, 0], [0, 0, 1.76]]}, {"site": "Cd2", "mean": 2.56, "tensor": [[2.96, 0, 0], [0, 2.96, 0], [0, 0, 1.75]]}, {"site": "Cd3", "mean": 2.55, "tensor": [[2.95, 0, 0], [0, 2.95, 0], [0, 0, 1.75]]}, {"site": "I1", "mean": -1.28, "tensor": [[-1.49, 0, 0], [0, -1.49, 0], [0, 0, -0.87]]}, {"site": "I2", "mean": -1.29, "tensor": [[-1.49, 0, 0], [0, -1.49, 0], [0, 0, -0.88]]}, {"site": "I3", "mean": -1.28, "tensor": [[-1.48, 0, 0], [0, -1.48, 0], [0, 0, -0.87]]}, {"site": "I4", "mean": -1.28, "tensor": [[-1.48, 0, 0], [0, -1.48, 0], [0, 0, -0.88]]}, {"site": "I5", "mean": -1.27, "tensor": [[-1.47, 0, 0], [0, -1.47, 0], [0, 0, -0.88]]}, {"site": "I6", "mean": -1.27, "tensor": [[-1.47, 0, 0], [0, -1.47, 0], [0, 0, -0.88]]}]}, "measured": ["Measured on CdI2 (phase not stated): electronic permittivity 4.6 (in the basal plane, infrared reflectivity).", "Measured on CdI2 (phase not stated): electronic permittivity 4.3 (along c, infrared reflectivity).", "Measured on CdI2 (phase not stated): refractive index 2.7 (at 600 nm).", "Measured on CdI2 (phase not stated): size of the birefringence 0.2 (single crystal, at 650 nm, approximate, uniaxial negative)."], "structure": {"cell": {"a": 4.247, "c": 20.684}, "sites": [["Cd", "1a", 0, 0, 0], ["Cd", "1a", 0, 0, 0.3334], ["Cd", "1b", "1/3", "2/3", 0.6666], ["I", "1a", 0, 0, 0.5835], ["I", "1b", "1/3", "2/3", 0.2503], ["I", "1b", "1/3", "2/3", 0.9169], ["I", "1c", "2/3", "1/3", 0.0832], ["I", "1c", "2/3", "1/3", 0.4165], ["I", "1c", "2/3", "1/3", 0.7498]], "relaxed_in": "r²SCAN+rVV10", "starting_structure": "a calculated one from the Materials Project"}, "ground_state": {"method": "r²SCAN+rVV10", "program": "dft", "energy_above_hull_meV_per_atom": 0, "magnetic_order": "none"}, "notes_on_the_results": {"notes": ["Those differ slightly, which adds to the error of any difference between the runs, and can by itself fail a check.", "The field's k-mesh was a little too coarse. So HSE06's response is corrected by two thirds of the change that r²SCAN shows from that mesh to a converged one, since HSE06's electronic permittivity changed by about that share in our tests. Uncorrected, the mean electronic permittivity is 4.67."]}, "run_times": {"this_property": ["HSE06 single point (9 atoms, 25 k-points): 28 s on 16 vCPUs (Intel Xeon).", "HSE06 DFPT permittivity and Born charges with their ground state (9 atoms, 25 k-points): 4.0 min on 32 vCPUs (Intel Xeon).", "r²SCAN DFPT permittivity and Born charges with their ground state (9 atoms, 25 k-points): 2.8 min on 4 vCPUs (Intel Xeon).", "r²SCAN DFPT permittivity and Born charges with their ground state (9 atoms, 98 k-points, further k-points of its own for the field's response): 47 s on 16 vCPUs (AMD EPYC).", "Together these used 2.7 vCPU-hours."]}}